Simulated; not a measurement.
{"formula": "NiPdPt2", "space_group": "P4/mmm", "property": "relaxed structure and formation energy", "method": {"name": "r²SCAN", "program": "dft", "known_error": "On magnetic metals in our tests, it missed measured formation enthalpies by 0.08 eV per atom and volumes by 2% on average. Its competing phases and elements may have used any of our builds. Put on one zero, their energies agreed within 0.13 meV per atom in nine of ten, but about one magnetic run in fifty ended in another state."}, "notes": ["A learned potential took the relaxation's first steps, and DFT finished it. No distortion of lower symmetry was looked for, except any that an order of spins or orbitals brings, so the crystal may be unstable against one.", "The values with spin–orbit coupling rest on a further run, with no atom moved and the spins started along c. All the others leave it out.", "The hull is built from a list of measured and predicted phases of these elements, in the same method. Most of those were relaxed by a learned potential and then loosely by DFT, which in a few left the potential's cell as it was.", "In our tests the cohesive energies of 22 transition metals missed by 0.4 eV per atom on average, and a compound carries its elements' errors in proportion.", "The states at the Fermi level are averaged over about 0.1 eV.", "The formation energy is relative to ferromagnetic fcc Ni, fcc Pd (ferromagnetic in r²SCAN, unlike the real metal; the moments lower that metal by about 10 meV per Pd atom) and fcc Pt.", "Our list of phases has no other structure of this formula, so none was compared.", "r²SCAN can give a metal moments that are too large, or that the real one lacks, and can choose the wrong order."], "values": {"formation_energy_eV_per_atom": -0.119, "energy_above_hull_meV_per_atom": 0, "cohesive_energy_eV_per_atom": 5.15, "band_gap_eV": 0.0, "states_at_fermi_level_per_eV_per_atom": 0.7, "unenhanced_sommerfeld_coefficient_mJ_per_K2_per_mol_of_atoms": 1.65, "density_g_per_cm3": 16.32, "volume_Å3_per_atom": 14.13, "magnetic_order": "ferromagnetic", "kind_of_order_is_decided_in_this_method": true, "net_moment_μB_per_formula_unit": 2.06, "formation_energy_with_spin_orbit_eV_per_atom": -0.111, "band_gap_with_spin_orbit_eV": 0.0, "states_at_fermi_level_with_spin_orbit_per_eV_per_atom": 0.76, "dimensions_of_bonding": 3, "is_polar": false, "nearest_neighbours_Å": {"Ni–Pt": 2.6, "Pd–Pd": 2.74}, "neighbours": {"Ni": "8 Pt at 2.60 Å and 4 Ni at 2.74 Å [cuboctahedron]", "Pd": "4 Pd at 2.74 Å and 8 Pt at 2.81 Å [cuboctahedron]", "Pt": "4 Ni at 2.60 Å, 4 Pt at 2.74 Å and 4 Pd at 2.81 Å [cuboctahedron]"}, "shortest_distances_of_other_pairs_Å": {"Ni–Pd": 3.77}, "lowest_mixture_of_other_formulas": [{"formula": "NiPd2Pt2", "space_group": "I4/mmm", "share_of_atoms": 0.625, "formation_energy_eV_per_atom": -0.096, "structure_is_by_analogy": true}, {"formula": "NiPt2", "space_group": "I4/mmm", "share_of_atoms": 0.375, "formation_energy_eV_per_atom": -0.125, "structure_is_from": "Alexandria"}], "energy_above_that_mixture_meV_per_atom": -13}, "structure": {"cell": {"a": 2.739, "c": 7.534}, "sites": [["Ni", "1a", 0, 0, 0], ["Pd", "1b", 0, 0, 0.5], ["Pt", "2h", 0.5, 0.5, 0.2294]], "relaxed_in": "r²SCAN", "before_relaxation": {"source": "a calculated one from the Alexandria database", "space_group": "P4/mmm", "cell": {"a": 2.754, "c": 7.657}, "sites": [["Ni", "1a", 0, 0, 0], ["Pd", "1b", 0, 0, 0.5], ["Pt", "2h", 0.5, 0.5, 0.2302]]}}, "notes_on_the_results": {"notes": ["The relaxed crystal is itself among the listed phases, one from Alexandria."]}, "run_times": {"relaxation_and_ground_state": ["The learned potential PET-OMat, first guess at the structure, which DFT may not use (4 atoms): 13 s on 4 vCPUs (AMD EPYC).", "r²SCAN single point, 13 runs: from 6 s (4 atoms, 144 k-points, spin-polarised) to 42 s (16 atoms, 196 k-points, spin-polarised, light settings) on 4 vCPUs (AMD EPYC), summing to 3.4 min.", "r²SCAN single point, 5 runs (spin-polarised): from 18 s (16 atoms, 250 k-points, light settings) to 46 s (16 atoms, 1,156 k-points) on 16 vCPUs (AMD EPYC), summing to 2.2 min.", "r²SCAN relaxation (4 atoms, 726 k-points, spin-polarised, 5 steps): 18 s on 4 vCPUs (AMD EPYC).", "r²SCAN relaxation, 4 runs (spin-polarised): from 13 s (8 atoms, 392 k-points, 4 steps) to 24 s (16 atoms, 196 k-points, 5 steps) on 16 vCPUs (AMD EPYC), summing to 75 s.", "r²SCAN single point (4 atoms, 768 k-points, spin-polarised, light settings): 17 s on 4 vCPUs (AMD EPYC).", "r²SCAN single point, 2 runs (16 atoms, 392 k-points, spin-polarised): 2.8 to 3.5 min each on 32 vCPUs (AMD EPYC).", "r²SCAN single point, 2 runs (8 atoms, 784 k-points, spin-polarised): 63 s to 1.8 min each on 16 vCPUs (AMD EPYC).", "r²SCAN relaxation, 3 runs (spin-polarised): from 2.8 min (8 atoms, 784 k-points, 5 steps) to 18 min (16 atoms, 196 k-points, 5 steps) on 16 vCPUs (AMD EPYC), summing to 25 min.", "r²SCAN relaxation (16 atoms, 392 k-points, spin-polarised, 4 steps): 12 min on 32 vCPUs (AMD EPYC).", "r²SCAN single point with band energies (4 atoms, 4,624 k-points, bands at 333 k-points, spin-polarised): 16 s on 16 vCPUs (AMD EPYC).", "r²SCAN single point with density of states (4 atoms, 3,200 k-points, spin-polarised): 15 s on 16 vCPUs (AMD EPYC).", "r²SCAN+SOC single point with density of states (4 atoms, 3,200 k-points): 27 s on 16 vCPUs (AMD EPYC).", "Together these used 19 vCPU-hours."]}}